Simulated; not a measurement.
{"formula": "KFeIrO6", "space_group": "C2", "property": "magnetic ground state among collinear orders", "method": {"name": "r²SCAN+U (U = 2.5 eV on Fe)", "program": "dft", "known_error": "On oxides and halides with a U in our tests, it told rightly whether a magnet has a net moment or is an antiferromagnet in 158 of 184, missed measured ordered moments by 0.3 μB on average, and gave an order to 10 of 11 that really have none. Its competing phases and elements may have used any of our builds. Put on one zero, their energies agreed within 0.13 meV per atom in nine of ten, but about one magnetic run in fifty ended in another state."}, "notes": ["The moments are spins alone, and a site's is that within a sphere whose radius is about 0.4 of its atom's shortest bond. That holds only a third to three quarters of a 4d or 5d ion's spin.", "A label such as O1 counts that element's sites, in the structure's order.", "The values with spin–orbit coupling rest on a further run, with no atom moved and the spins started along c. All the others leave it out.", "The magnetic orders were compared without spin–orbit coupling, which is strong on Ir, and can change which is lowest."], "caution": "Some of these results are doubtful; see the notes after them.", "structure": {"cell": {"a": 5.319, "b": 8.621, "c": 5.859, "beta": 92.79}, "sites": [["K", "2a", 0, 0, 0], ["Fe", "2b", 0, 0.6808, 0.5], ["Ir", "2b", 0, 0.3378, 0.5], ["O", "4c", 0.1061, 0.5177, 0.6805], ["O", "4c", 0.184, 0.2187, 0.6977], ["O", "4c", 0.1958, 0.8222, 0.6684]], "relaxed_in": "r²SCAN+U (U = 2.5 eV on Fe)", "starting_structure": "a calculated one from the Alexandria database"}, "values": {"magnetic_order": "antiferromagnetic", "kind_of_order_is_decided_in_this_method": false, "net_moment_μB_per_formula_unit": 0.0, "site_moments_μB": {"Fe": [3.19, -3.19], "Ir": [0.6, -0.6], "O1": [0.12, -0.12], "O3": [0.09, -0.09], "O2": [0.03, -0.03]}, "with_spin_orbit": {"sizes_of_spin_moments_μB": {"Fe": 3.18, "Ir": 0.57}}, "without_it_on_the_same_k_points": {"sizes_of_spin_moments_μB": {"Fe": 3.19, "Ir": 0.6}}, "list_of_orders_from_another_structure_or_filling": [{"order": "the ground state's order (spins opposed in none of the Fe–Fe pairs at 5.06 Å and all at 5.86 Å)", "energy_meV_per_magnetic_atom": -154}, {"order": "parallel spins on Fe with Ir opposed", "energy_meV_per_magnetic_atom": -154}, {"order": "spins opposed in all of the Fe–Fe pairs at 5.06 Å and none at 5.86 Å", "energy_meV_per_magnetic_atom": -88}, {"order": "spins opposed in all of the Fe–Fe pairs at 5.06 Å and all at 5.86 Å", "energy_meV_per_magnetic_atom": -66}, {"order": "parallel spins", "energy_meV_per_magnetic_atom": 0}]}, "ground_state": {"method": "r²SCAN+U", "program": "dft", "energy_above_hull_meV_per_atom": 107}, "notes_on_the_results": {"notes": ["By their coarse meshes of k-points, the list's energies can be several meV off.", "The runs in the list of orders had another structure, spin state or filling of the orbitals than the ground state, so their energies don't measure the coupling of its spins.", "The crystal's relaxation began in space group P312 with 9 atoms in the primitive cell, and didn't keep that symmetry.", "The magnetic order is undecided, since the lowest states are too close to rank with confidence. One of them has a net moment of 2.0 μB per formula unit, and the values are for another. Spins are opposed in all of the Fe–Ir pairs at 2.96 Å and in all at 2.98 Å.", "This is the lowest state found from 21 collinear starts. The list's distances and energies, per Fe or Ir atom, are from rougher runs with fewer k-points, on one structure close to the final one. With the two compared states relaxed and with the full k-points, this state lies 0.5 meV per Fe or Ir atom below the state whose large Fe spins are parallel. The list leaves out further states, from −54 up.", "The starting structure's symmetry leaves electrons in a partly filled degenerate level, so strains that split it were tried too, and led to this state.", "Parallel spins gain 193 meV per Fe or Ir atom on leaving the crystal's symmetry, under which the electrons share a degenerate level's orbitals equally. That comes from filling some of those orbitals rather than others, together with the distortion, and mostly from the filling if the atoms hardly move. The comparison of the orders allows for it.", "The electrons with a U may settle in several states, and this is the lowest that a search found in this cell.", "The crystal has moments on Ir, which has no U, and in our tests on such compounds the gap in r²SCAN+U was typically a third of HSE06's."]}}